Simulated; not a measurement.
{"film": "amorphous In–Ga–Zn oxide (In:Ga:Zn = 1:3:2)", "defect": "one added H", "series": "Added H atoms in amorphous In–Ga–Zn oxide (In:Ga:Zn = 1:3:2), from site to site", "method": "Plane-wave PAW DFT in our DFT code, at the one k-point (¼, ¼, ¼) and at the film's own fixed lattice. r²SCAN found the structures, with the middle of a smooth cutoff at 330 eV in the searches and then at 540 eV. HSE06, DD-PBE0 and HISS are single points at those structures, at 510 eV. DD-PBE0 has 1/ε∞ = 0.294 of exact exchange, by the film's calculated ε∞, and HISS is a double range-separated hybrid. An even number of electrons was relaxed without spin, and then tested for a lower magnetic state in r²SCAN, but in the hybrids only at saddles with a narrow gap. \"HSE06, relaxed\" is no single point, but has each structure converged again in HSE06. At each charge DFT relaxed starting structures about the site, and for a full shell that stayed there a learned potential proposed more. The lowest form at the site was taken, which needn't be the lowest in the cell. Where hops were searched, it then settled, step by step, into any lower minimum that it reaches with its electrons kept, either over less than 0.2 eV or, if that minimum is no hop away, by a way no higher than its lowest hop. Values are for the settled form unless they say otherwise. H was searched throughout one sphere, of radius 3.5 Å about an O, so its forms lie at different places. At +1 it's a hydroxyl. At −1 it was searched as H⁻ on metal, and separately as a hydroxyl beside two electrons that metals trap within 4.2 Å of the H, and a level takes the lower of those in each method unless it says otherwise. That second search mostly began by drawing two metals together as the O between them made way. It had no learned potential, hops or settling, so how fast its form arises is unknown, and charge 0 wasn't started from it. A formation energy has the Fermi level at the conduction edge, counts O from ½O₂ and H from ½H₂ at rest, and has Kumagai and Oba's correction for a charge's images. A level (q/q′) is the Fermi level at which those charges tie. Levels are counted from the same method's conduction edge in the perfect cell, with its atoms at rest, so a negative one is in the gap and a positive one in the band. That edge is at Γ, from a 2×2×2 mesh. Electrons that spread over more than a quarter of the atoms are the band's, and give no value. Atoms' shares and charges, lengths and harmonic wavenumbers are r²SCAN's. A free energy adds the ideal gas and three modes for each atom that comes or goes, and no other change in the film's vibrations or edges. To see whether the glass itself had relaxed, each full shell's form was undone, with any missing O put back in the best of up to 25 holes. A form one hop away wasn't, and may include such a gain. It's the end of one of the lowest few hops, and others may end lower. In, Ga and Zn count as bonded to O within 2.65, 2.35 and 2.5 Å, and to H within 2.45, 2.2 and 2.25. A bond to O is broken or made if it passes that by 0.15 Å on both sides. Coordinates are in Å from the O, the vacant site, the H or the middle of two H.", "film's_making": "The film is modelled by 8 cubic, periodic and stoichiometric cells of 168 atoms, with no surface and no hydrogen of their own. A learned potential cooled each from a melt, at 10 K/ps from 1,900 to 700 K, at no pressure. r²SCAN relaxed the cells to zero pressure, though a cube keeps a shear stress of about 1 GPa, and aged them: it put a vacancy (neutral, and +2) or a proton at each O, or a hydride beside each metal atom, relaxed, undid that and relaxed again, and kept any form that was over 0.04 eV lower with no O–O or metal–metal bond. A wider search can still find lower ones. A sputtered or ALD film isn't made so, and its structure may differ.", "known_errors": "At 34 sites r²SCAN's search was repeated with twice the effort and another seed. Of their 60 forms, 49 kept their energy within 0.05 eV. Seven came out lower, by up to 0.4 eV (about 30% of r²SCAN's gap), and four higher, by up to 0.75. Forms in five compositions were relaxed again in cells eight times as large, in r²SCAN at the lower cutoff and with no new search. Some bare vacancies then gave their electrons to the band, and fell by 0.4 to 1.5 eV (30% of r²SCAN's gap or more), so the small cell can hold forms that a film wouldn't. They were all three neutral ones whose filled level lay within 0.3 eV of the conduction edge, three of 13 from there to 0.7, and seven of nine at +1 within 0.6, but none of 13 deeper forms. With electrons kept at the defect, 39 levels moved by 0.05 eV (root mean square; 4% of that gap), and 81 formation energies by 0.06, but 20 others, in which more than five atoms move over 0.5 Å, by 0.18 (15%). At the same structures, 16 r²SCAN levels differed in VASP by 0.04 eV, and 40 formation energies by 0.07 (root mean squares; 3 and 5% of the gap). From each method's conduction edge, 29 levels lay on average 0.57 eV higher in r²SCAN than in the RPA with G₀W₀'s edge, and 0.40 higher in HSE06 (19 and 14% of G₀W₀'s gap). DD-PBE0's and HISS's differed from the RPA's by 2 and 5% of it (root mean squares), though their gaps are 17% wider. Those tests were made before the hydroxyl was searched at −1. With about twice the starts its energy stayed within 0.05 eV at 17 of 24 sites, fell at six, by up to 0.3 eV (about 25% of r²SCAN's gap), and rose at one, by 0.4. A site then also starts from the whole cell's other minima, which lowered about one in eight, by a median of 0.3 eV and up to 1.2. Others may be missed by as much. In cells eight times as large, 20 forms with two electrons trapped beside one H were relaxed again too. Five of the nine whose filled level lay over r²SCAN's conduction edge or within 0.3 eV of it gave them to the band, but none of 11 deeper ones. With their electrons kept, their levels moved by 0.05 eV (root mean square; 3% of r²SCAN's gap). With the hydroxyl, 13 r²SCAN levels differed in VASP by 0.02 eV (2% of the gap), and 11 lay on average 0.57 eV over the RPA's, HSE06's 0.36 over, DD-PBE0's 0.04 under and HISS's 0.06 over (19, 12, 1 and 2% of G₀W₀'s gap). The correction for images puts its whole charge at the H, which by a model of two point charges lowers its level by about 0.02 eV.", "lab_check": "We found no measured thermodynamic level or formation energy of this defect in an amorphous film, so those and their trends with composition are unchecked. r²SCAN and HSE06 make H a shallow donor in crystalline ZnO, In₂O₃ and β-Ga₂O₃, as H or muonium is observed to be, while DD-PBE0 and HISS put its (+1/−1) level 0.3 eV under β-Ga₂O₃'s conduction edge. In dense amorphous InGaZnO₄ each method makes the lowest H⁺ stabler than the lowest H⁻ up to the conduction edge, in all eight cells, and in HSE06 no neutral atom was stable at any of 58 sites, as measured carriers and muons imply. A hydroxyl beside two trapped electrons, which was searched after that check, is stabler than the cell's lowest H⁺ at the edge in one of them in DD-PBE0 and HISS, and in none in r²SCAN or HSE06. With no bar set, H⁻'s filled level there (at the 50 or so sites where it stood out from the valence band) was on average 27% shallower in HSE06 than a measured state that grows with H but may be OH's, and 3 to 6% deeper in HISS and DD-PBE0. Five of hydrogen's harmonic wavenumbers in crystalline ZnO and In₂O₃ were 5.3% from measured ones in r²SCAN (root mean square, with the stretches' anharmonicity taken out), which just misses our bar of 5%. HSE06's gap of amorphous InGaZnO₄ is 21% under measured ones, and DD-PBE0's and HISS's are 8 to 9% over.", "cell": {"atoms": "In12 Ga36 Zn24 O96", "side_Å": 12.84, "film's_density_g/cm³": 5.48}, "site": "cell 8, site 142, an O that was chosen at random, apart from its cell's others", "cell's_gap_eV": {"r²SCAN": 1.59, "HSE06": 2.72, "DD-PBE0": 3.86, "HISS": 3.68, "HSE06, relaxed": 2.79}, "calculated_static_permittivity_in_the_correction": 11.3, "charges": [{"charge": "+1", "starting_structures": "57, of which 10 went to another place or bonding", "hydrogen_is": "a hydroxyl", "hydrogen": [{"nearest_O_Å": 0.981, "next_O_Å": 1.82, "between_those_O_Å": 2.74, "nearest_O's_metals": "Ga at 1.83 Å (4 O), Zn at 1.92 Å (4 O)", "Bader_charge_e": 0.63}], "from_the_chosen_site_Å": 2.84, "film's_change": {"furthest_move": "Zn by 0.87 Å", "move_over_0.5_Å": "1 Zn", "bonds_broken": "1 Zn–O", "bonds_made": "1 Zn–O"}, "atoms_within_3.5_Å_xyz": "H 0.00 0.00 0.00; O 0.70 0.67 0.11; O -1.62 -0.62 -0.55; Ga 0.19 2.43 0.19; Zn 2.56 0.20 0.06; Ga -2.18 1.03 -1.17; Ga -1.10 -2.17 -1.54; O 1.73 -1.50 1.75; O -1.65 2.37 0.05; O 0.24 -2.86 -0.50; Zn -2.54 -0.97 1.29; Zn 0.25 -2.72 1.43; Zn 1.35 -0.26 3.07; O -1.30 1.68 -2.65; O 2.94 -1.50 -0.85; O -1.39 -2.15 2.28; O -0.30 -1.58 -3.10", "H's_wavenumbers_cm⁻¹": [3393, 1078, 659], "formation_energy_eV": {"r²SCAN": -0.42, "HSE06": -0.21, "DD-PBE0": 0.26, "HISS": 0.15, "HSE06, relaxed": -0.18}, "of_which_the_images'_correction_in_r²SCAN_eV": 0.12, "to_add_for_a_free_energy_eV": {"for its H, against 0.05 bar of H₂": {"100 °C": 0.43}}}, {"charge": "0", "searched_without": "any start from the hydroxyl beside trapped electrons, which with one electron may be a form too, and the lowest", "starting_structures": "2, of which 1 trapped their charge elsewhere in the film and 1 gave electrons to the conduction band", "no_form": "r²SCAN found none here, and the hybrids weren't tried."}, {"charge": "−1", "searched_as": "H⁻ on metal", "starting_structures": "45, of which 11 went to another place or bonding and 4 gave electrons to the conduction band", "hydrogen_is": "H on metal", "hydrogen": [{"nearest_O_Å": 2.543, "its_metals": "Ga at 1.77 Å (4 O), In at 1.91 Å (4 O)", "Bader_charge_e": -0.47}], "from_the_chosen_site_Å": 2.64, "film's_change": {"furthest_move": "O by 1.75 Å", "move_over_0.5_Å": "2 O and 1 Zn", "bonds_broken": "1 In–O and 1 Zn–O", "bonds_made": "2 Ga–O and 1 Zn–O"}, "atoms_within_3.5_Å_xyz": "H 0.00 0.00 0.00; Ga -1.24 1.10 0.61; In 1.62 -0.59 -0.83; O -0.39 2.50 -0.22; O -2.71 0.05 0.12; O 0.21 -2.62 -0.75; O -0.13 -1.90 2.01; O -0.94 1.04 2.48; O 2.32 1.50 -0.99; O 2.65 -0.81 0.97; Ga 1.44 2.75 0.11; O -1.60 -0.53 -2.77; Ga -1.11 -0.71 3.05; Ga -0.69 -3.19 0.75; Ga 1.73 -1.87 2.18; O 1.57 -0.46 -2.93; Zn -1.03 -2.25 -2.27", "H's_wavenumbers_cm⁻¹": [1503, 841, 625], "highest_filled_Kohn–Sham_level_with_over_8%_on_H,_where_near_or_over_the_valence_edge_eV": {"DD-PBE0": -4.09, "HISS": -3.88}, "formation_energy_eV": {"r²SCAN": 0.98, "HSE06": 0.84, "DD-PBE0": 0.36, "HISS": 0.51, "HSE06, relaxed": 0.81}, "of_which_the_images'_correction_in_r²SCAN_eV": 0.09, "to_add_for_a_free_energy_eV": {"for its H, against 0.05 bar of H₂": {"100 °C": 0.3}}}, {"charge": "−1", "searched_as": "a hydroxyl beside two trapped electrons", "starting_structures": "88, of which 20 gave electrons to the conduction band, 17 went to another place or bonding and 1 trapped their charge elsewhere in the film", "hydrogen_is": "a hydroxyl", "hydrogen": [{"nearest_O_Å": 0.973, "next_O_Å": 2.22, "between_those_O_Å": 2.82, "nearest_O's_metals": "Ga at 1.98 Å (3 O), Ga at 2.14 Å (5 O), In at 2.26 Å (5 O)", "Bader_charge_e": 0.61}], "trapped_electrons": {"of_the_highest_filled_level": "Ga with 3 O has 20% (and gains 0.72 e), In with 4 O has 13% (and gains 0.47 e)", "closest_of_those_metals": "Ga–In at 2.69 Å, against 3.52 in the perfect film"}, "from_the_chosen_site_Å": 3.28, "film's_change": {"furthest_move": "O by 2.51 Å", "move_over_0.5_Å": "4 O, 1 In and 1 Ga", "bonds_broken": "1 In–O, 1 Ga–O and 2 Zn–O", "bonds_made": "2 Ga–O and 1 Zn–O"}, "atoms_within_3.5_Å_xyz": "H 0.00 0.00 0.00; O 0.20 0.52 -0.80; O -1.83 0.50 1.17; O 0.02 -2.14 0.62; Ga -0.90 2.16 -0.63; O 1.39 -0.06 2.19; Ga 2.26 0.37 -1.38; Ga -2.43 -1.04 0.38; Zn -0.52 0.18 2.65; O -0.04 2.56 0.98; Zn 1.88 -1.63 1.17; In -0.65 -0.31 -2.72; O -2.21 -1.07 -1.48; O 2.57 -1.33 -0.67; O 2.75 1.63 -0.04; Zn 0.22 -3.08 -0.94; O 1.40 0.04 -2.97; Ga 1.78 2.74 1.00", "H's_wavenumbers_cm⁻¹": [3611, 874, 714], "trapped_electrons'_Kohn–Sham_level_eV": {"r²SCAN": -1.21, "HSE06": -1.99, "DD-PBE0": -3.02, "HISS": -2.65, "HSE06, relaxed": -2.02}, "formation_energy_eV": {"r²SCAN": 0.88, "HSE06": 0.75, "DD-PBE0": 0.33, "HISS": 0.63, "HSE06, relaxed": 0.73}, "of_which_the_images'_correction_in_r²SCAN_eV": 0.1, "relaxed_at_+1,_in_r²SCAN_at_the_lower_cutoff": {"over_the_form_given_at_+1_eV": 1.79, "film's_furthest_atom_from_its_first_place_Å": 2.71}}], "level_(+1/−1)_from_the_conduction_edge_eV": {"r²SCAN": 0.65, "HSE06": 0.48, "DD-PBE0": 0.04, "HISS": 0.18, "HSE06, relaxed": 0.45}, "that_level_with_each_form_at_−1_eV": {"searched as H⁻ on metal": {"r²SCAN": 0.7, "HSE06": 0.53, "DD-PBE0": 0.05, "HISS": 0.18, "HSE06, relaxed": 0.5}, "searched as a hydroxyl beside two trapped electrons": {"r²SCAN": 0.65, "HSE06": 0.48, "DD-PBE0": 0.04, "HISS": 0.24, "HSE06, relaxed": 0.45}}, "stable_charge_at_the_conduction_edge,_before_any_hop": {"r²SCAN": "+1", "HSE06": "+1", "DD-PBE0": "+1", "HISS": "+1", "HSE06, relaxed": "+1"}, "those_methods_agree_on_it": true, "notes": ["In the first form at −1, the film doesn't go back once the defect is undone, but in r²SCAN stays 0.30 eV over where it began.", "In the second form at −1, the film doesn't go back once the defect is undone, but in r²SCAN stays 1.58 eV over where it began."], "note_on_the_runs": "A run of rough relaxations has up to four, with the time of all and the steps of the longest.", "run_times": ["rough r²SCAN relaxations of a search, in our DFT code, 33 runs (168 to 169 atoms): 57 to 523 s each on 8 vCPUs (AMD EPYC, Intel Xeon).", "relaxations with a learned potential, and not DFT, 2 runs (169 atoms): 6 to 7 s each on one shared H100.", "r²SCAN relaxation and single point, in our DFT code, 6 runs (168 to 169 atoms): 222 to 339 s each on 8 vCPUs (AMD EPYC, Intel Xeon).", "single points in HSE06, DD-PBE0, HISS, with the search for lower states, in our DFT code, 3 runs (168 to 169 atoms): 42 to 54 s each on one H200.", "HSE06 relaxation and single point, in our DFT code, 3 runs (168 to 169 atoms): 20 to 29 s each on one H200.", "r²SCAN force constants by finite differences, in our DFT code, 3 runs (169 atoms): 248 to 1,038 s each on 8 vCPUs (AMD EPYC, Intel Xeon).", "the molecule H₂ in each method, in our DFT code (2 atoms): 68 s on one H200.", "rough r²SCAN relaxations of a search, in our DFT code, 24 runs (168 to 169 atoms): 138 to 2,266 s each on 4 vCPUs (AMD EPYC, Intel Xeon).", "single points in HSE06, DD-PBE0, HISS, with the search for lower states, in our DFT code (169 atoms): 40 s on one H100.", "HSE06 relaxation and single point, in our DFT code (169 atoms): 23 s on one H100.", "single points in r²SCAN, HSE06, DD-PBE0, HISS, with the search for lower states, in our DFT code (168 atoms): 141 s on one H200.", "single points in HSE06, with the search for lower states, in our DFT code (168 atoms): 35 s on one H200."]}